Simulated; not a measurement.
{"material": "β-Al₀.₅Ga₁.₅O₃/β-Al₁.₅In₀.₂₅Ga₀.₂₅O₃ on β-Al₀.₅Ga₁.₅O₃(001)", "family": "junctions of β-Ga₂O₃'s alloys", "design": {"substrate": "beta-Al0.5Ga1.5O3", "face": "001", "first": "beta-Al0.5Ga1.5O3", "second": "beta-Al1.5In0.25Ga0.25O3"}, "junction": "β-Al₀.₅Ga₁.₅O₃/β-Al₁.₅In₀.₂₅Ga₀.₂₅O₃ on β-Al₀.₅Ga₁.₅O₃(001)", "structure": "β-gallia", "substrate": "β-Al₀.₅Ga₁.₅O₃", "face": "(001)", "method": {"program": "dft", "version": "0.2.0 for most permittivities and relaxations of superlattices", "settings": "PAW at 520 eV. Each layer is relaxed in r²SCAN as a strained bulk crystal. Its band edges are those of a dielectric-dependent hybrid, which is PBE0 with its share of exact exchange set once to the inverse of the layer's electronic permittivity in r²SCAN. r²SCAN adds the shifts from a finer k-mesh and from spin–orbit coupling. The potentials at the atoms of an r²SCAN superlattice line up the two layers, whose middles are held while the interfaces relax, and the barriers are the mean of its two interfaces'."}, "check_against_measurements": {"summary": "The barrier for electrons was compared with 10 measured junctions of β-(Al,Ga)₂O₃ on β-Ga₂O₃ (Bhuiyan et al., 2020, 2021 and 2023; Wakabayashi et al., 2018), each a valence offset from photoemission plus measured gaps, with up to 52% Al, which was rounded to eighths. Its mean error was 0.07 eV in a value and 0.12 eV in a change between two junctions, but nine of the ten come from one laboratory and are uncertain by 0.15 to 0.2 eV, and four are on (100), which isn't offered here since its calculated value depends by up to 0.2 eV on where the alloy's cell is cut. The barrier for holes, on which the type of alignment rests, failed its check, and the face's effect, alloys with In or more Al, other substrates and the gaps are unchecked.", "properties": {"barrier for electrons": {"bar": "met", "least_change_taken_as_resolved": "0.2 eV"}}, "failed": {"barrier for holes": "an error in a change of 0.133 eV, against a bar of 0.06 and 0.125 for predicting no change"}}, "warnings": "An alloy is one small ordered cell, the interfaces are undoped, and the atoms don't vibrate. Whether a layer could be grown, or would relax its strain, separate or take another structure, is untested.", "definitions": "The barrier for electrons is the second layer's conduction edge less the first's, and that for holes is the first's valence edge less the second's. Of the four methods, the last is the result, and the only one that the check against measurements speaks of. The substrate only sets the lattice in the plane. Strain is positive under tension, against a lattice that in an alloy is interpolated linearly between calculated ones.", "barriers_from_the_first_layer_into_the_second_eV": {"r²SCAN": {"electrons": 0.434, "holes": 0.038}, "HSE06": {"electrons": 0.36, "holes": 0.068}, "dielectric-dependent hybrid": {"electrons": 0.47, "holes": 0.289}, "that hybrid with spin–orbit coupling": {"electrons": 0.471, "holes": 0.289}}, "calculated_alignment": "straddling (type I)", "layers": [{"material": "β-Al₀.₅Ga₁.₅O₃", "is_an_ordered_model_of_an_alloy": true, "strains_along_the_cell_vectors_in_the_plane_percent": [0.0, 0.0], "principal_strains_in_the_plane_percent": [0.0, 0.0], "strain_along_the_growth_percent": -0.04, "mean_bonds_A": {"Al–O": 1.941, "Ga–O": 1.989, "Ga–O in tetrahedra": 1.843}, "electronic_permittivity_r2scan": 3.56, "share_of_exact_exchange": 0.281, "orbitals_of_the_edges_r2scan": {"valence": {"O 2p": 0.984, "Ga 3d": 0.011}, "conduction": {"O 2s": 0.307, "O 2p": 0.046, "Al 3s": 0.075, "Ga 4s": 0.56, "Ga 4p": 0.012}}, "gap_eV": {"r²SCAN": 3.371, "HSE06": 4.501, "dielectric-dependent hybrid": 5.546, "that hybrid with spin–orbit coupling": 5.547}, "structure_before_relaxing_A": {"symbols": ["O", "O", "O", "O", "O", "O", "O", "O", "O", "O", "O", "O", "Al", "Ga", "Al", "Ga", "Ga", "Ga", "Ga", "Ga"], "cell": [[12.142, 0.0, 0.0], [0.0, 3.007, 0.0], [-1.381025, 0.0, 5.593022]], "positions": [[1.851517, 0.0, 0.615232], [7.922517, 1.5035, 0.615232], [5.667508, 0.0, 1.437407], [11.738508, 1.5035, 1.437407], [9.437926, 0.0, 2.44415], [3.366926, 1.5035, 2.44415], [1.323049, 0.0, 3.148871], [7.394049, 1.5035, 3.148871], [5.093466, 0.0, 4.155615], [-0.977534, 1.5035, 4.155615], [8.909457, 0.0, 4.977789], [2.838457, 1.5035, 4.977789], [7.580078, 0.0, 1.756209], [1.509078, 1.5035, 1.756209], [3.180897, 0.0, 3.836813], [9.251897, 1.5035, 3.836813], [10.76611, 0.0, 1.146569], [4.69511, 1.5035, 1.146569], [-0.005135, 0.0, 4.446452], [6.065865, 1.5035, 4.446452]]}, "structure_after_relaxing_A": {"symbols": ["O", "O", "O", "O", "O", "O", "O", "O", "O", "O", "O", "O", "Al", "Ga", "Al", "Ga", "Ga", "Ga", "Ga", "Ga"], "cell": [[12.142, 0.0, 0.0], [0.0, 3.007, 0.0], [-1.398956, 0.0, 5.590977]], "positions": [[1.877135, 0.0, 0.618716], [7.864359, 1.5035, 0.645407], [5.711244, -0.0, 1.439078], [11.747509, 1.5035, 1.44477], [9.363548, 0.0, 2.403462], [3.390356, 1.5035, 2.484016], [1.379497, -0.0, 3.187515], [7.352688, 1.5035, 3.106961], [5.0318, 0.0, 4.151899], [-1.004464, 1.5035, 4.146208], [8.865909, -0.0, 4.972262], [2.878685, 1.5035, 4.94557], [7.536525, -0.0, 1.753501], [1.518086, 1.5035, 1.78047], [3.20652, 0.0, 3.837476], [9.224958, 1.5035, 3.810507], [10.737857, 0.0, 1.147074], [4.699772, 1.5035, 1.14132], [0.005188, -0.0, 4.443904], [6.043272, 1.5035, 4.449657]]}}, {"material": "β-Al₁.₅In₀.₂₅Ga₀.₂₅O₃", "is_an_ordered_model_of_an_alloy": true, "strains_along_the_cell_vectors_in_the_plane_percent": [0.34, 0.6], "principal_strains_in_the_plane_percent": [0.34, 0.6], "strain_along_the_growth_percent": 0.06, "mean_bonds_A": {"In–O": 2.132, "Al–O": 1.954, "Al–O in tetrahedra": 1.782, "Ga–O in tetrahedra": 1.829}, "electronic_permittivity_r2scan": 3.21, "share_of_exact_exchange": 0.312, "orbitals_of_the_edges_r2scan": {"valence": {"O 2p": 0.978, "Al 3p": 0.014}, "conduction": {"O 2s": 0.276, "O 2p": 0.117, "In 5s": 0.217, "Al 3s": 0.2, "Al 3p": 0.02, "Ga 4s": 0.161, "Ga 4p": 0.005}}, "gap_eV": {"r²SCAN": 3.842, "HSE06": 4.929, "dielectric-dependent hybrid": 6.306, "that hybrid with spin–orbit coupling": 6.307}, "structure_before_relaxing_A": {"symbols": ["O", "O", "O", "O", "O", "O", "O", "O", "O", "O", "O", "O", "In", "Al", "Al", "Al", "Al", "Al", "Al", "Ga"], "cell": [[12.142, 0.0, 0.0], [0.0, 3.007, 0.0], [-1.33161, 0.0, 5.545277]], "positions": [[1.856953, 0.0, 0.60998], [7.927953, 1.5035, 0.60998], [5.680208, 0.0, 1.425136], [11.751208, 1.5035, 1.425136], [9.45952, 0.0, 2.423286], [3.38852, 1.5035, 2.423286], [1.350869, 0.0, 3.121991], [7.421869, 1.5035, 3.121991], [5.130182, 0.0, 4.12014], [-0.940818, 1.5035, 4.12014], [8.953437, 0.0, 4.935296], [2.882437, 1.5035, 4.935296], [7.595594, 0.0, 1.741217], [1.524594, 1.5035, 1.741217], [3.214795, 0.0, 3.80406], [9.285795, 1.5035, 3.80406], [10.77624, 0.0, 1.136782], [4.70524, 1.5035, 1.136782], [0.03415, 0.0, 4.408495], [6.10515, 1.5035, 4.408495]]}, "structure_after_relaxing_A": {"symbols": ["O", "O", "O", "O", "O", "O", "O", "O", "O", "O", "O", "O", "In", "Al", "Al", "Al", "Al", "Al", "Al", "Ga"], "cell": [[12.142, 0.0, 0.0], [0.0, 3.007, 0.0], [-1.318798, 0.0, 5.56412]], "positions": [[1.786363, 0.0, 0.622579], [7.990788, 1.5035, 0.453574], [5.442684, 0.0, 1.312196], [11.79281, 1.5035, 1.470249], [9.655055, 0.0, 2.532559], [3.297775, 1.5035, 2.3634], [1.333038, 0.0, 3.154497], [7.53701, 1.5035, 3.316024], [5.008775, 0.0, 4.01505], [-0.82603, 1.5035, 4.198225], [9.194945, 0.0, 5.043331], [2.881317, 1.5035, 4.876974], [7.562095, 0.0, 1.787569], [1.479907, 1.5035, 1.75896], [3.146367, 0.0, 3.741399], [9.459144, 1.5035, 3.922135], [10.887266, 0.0, 1.211341], [4.53614, 1.5035, 1.04769], [0.067719, 0.0, 4.457384], [5.998855, 1.5035, 4.356065]]}}], "superlattice": {"thicknesses_A": {"β-Al₀.₅Ga₁.₅O₃": 14.0, "β-Al₁.₅In₀.₂₅Ga₀.₂₅O₃": 13.9}, "atoms_held": [1, 4, 7, 10, 13, 16, 19, 21, 23, 25, 26, 28, 31, 34, 37, 39, 41, 44, 46, 48, 51, 53, 54, 56, 58, 60, 63, 66, 69, 72, 75, 78, 80, 82, 85, 88, 91, 93, 95, 98], "structure_before_relaxing_A": {"symbols": ["O", "O", "O", "O", "O", "O", "O", "O", "O", "O", "O", "O", "O", "O", "O", "O", "O", "O", "O", "O", "O", "O", "O", "O", "O", "O", "O", "O", "O", "O", "Al", "Al", "Al", "Ga", "Ga", "Ga", "Al", "Al", "Ga", "Ga", "Ga", "Ga", "Ga", "Ga", "Ga", "Ga", "Ga", "Ga", "Ga", "Ga", "O", "O", "O", "O", "O", "O", "O", "O", "O", "O", "O", "O", "O", "O", "O", "O", "O", "O", "O", "O", "O", "O", "O", "O", "O", "O", "O", "O", "O", "O", "In", "In", "Al", "Al", "Al", "Al", "Al", "Al", "Al", "Al", "Al", "Al", "Al", "Al", "Al", "Al", "Al", "Ga", "Ga", "Ga"], "cell": [[12.142, 0.0, 0.0], [0.0, 3.007, 0.0], [5.347615, 0.0, 27.887742]], "positions": [[1.877135, 0.0, 0.618716], [12.620179, 0.0, 6.209693], [11.221223, 0.0, 11.80067], [7.864359, 1.5035, 0.645407], [6.465403, 1.5035, 6.236384], [5.066447, 1.5035, 11.827361], [5.711244, 0.0, 1.439078], [4.312288, 0.0, 7.030055], [2.913332, 0.0, 12.621032], [11.747509, 1.5035, 1.44477], [10.348553, 1.5035, 7.035747], [8.949597, 1.5035, 12.626724], [9.363548, 0.0, 2.403462], [7.964592, 0.0, 7.994439], [6.565636, 0.0, 13.585416], [3.390356, 1.5035, 2.484016], [1.9914, 1.5035, 8.074993], [12.734444, 1.5035, 13.66597], [1.379497, 0.0, 3.187515], [12.122541, 0.0, 8.778492], [7.352688, 1.5035, 3.106961], [5.953732, 1.5035, 8.697938], [5.0318, 0.0, 4.151899], [3.632844, 0.0, 9.742876], [11.137536, 1.5035, 4.146208], [9.73858, 1.5035, 9.737185], [8.865909, 0.0, 4.972262], [7.466953, 0.0, 10.563239], [2.878685, 1.5035, 4.94557], [13.621729, 1.5035, 10.536547], [7.536525, 0.0, 1.753501], [6.137569, 0.0, 7.344478], [4.738613, 0.0, 12.935455], [1.518086, 1.5035, 1.78047], [12.26113, 1.5035, 7.371447], [10.862174, 1.5035, 12.962424], [3.20652, 0.0, 3.837476], [13.949564, 0.0, 9.428453], [9.224958, 1.5035, 3.810507], [7.826002, 1.5035, 9.401484], [10.737857, 0.0, 1.147074], [9.338901, 0.0, 6.738051], [7.939945, 0.0, 12.329028], [4.699772, 1.5035, 1.14132], [3.300816, 1.5035, 6.732297], [14.04386, 1.5035, 12.323274], [12.147188, 0.0, 4.443904], [10.748232, 0.0, 10.034881], [6.043272, 1.5035, 4.449657], [4.644316, 1.5035, 10.040634], [9.771574, 0.0, 17.382081], [8.452776, 0.0, 22.946201], [3.833999, 1.5035, 17.213076], [14.657201, 1.5035, 22.777196], [13.427895, 0.0, 18.071698], [12.109097, 0.0, 23.635818], [7.636021, 1.5035, 18.229751], [6.317223, 1.5035, 23.793871], [5.498266, 0.0, 19.292061], [16.321468, 0.0, 24.856181], [11.282986, 1.5035, 19.122902], [9.964188, 1.5035, 24.687022], [10.637047, 0.0, 14.349879], [9.318249, 0.0, 19.913999], [7.999451, 0.0, 25.478119], [4.699019, 1.5035, 14.511406], [15.522221, 1.5035, 20.075526], [14.203423, 1.5035, 25.639646], [14.312784, 0.0, 15.210432], [12.993986, 0.0, 20.774552], [11.675188, 0.0, 26.338672], [8.477979, 1.5035, 15.393607], [7.159181, 1.5035, 20.957727], [5.840383, 1.5035, 26.521847], [6.356954, 0.0, 16.238713], [5.038156, 0.0, 21.802833], [15.861358, 0.0, 27.366953], [12.185326, 1.5035, 16.072356], [10.866528, 1.5035, 21.636476], [9.54773, 1.5035, 27.200596], [15.547306, 0.0, 18.547071], [14.228508, 0.0, 24.111191], [9.465118, 1.5035, 18.518462], [8.14632, 1.5035, 24.082582], [12.450376, 0.0, 14.936781], [11.131578, 0.0, 20.500901], [9.81278, 0.0, 26.065021], [6.621153, 1.5035, 15.117517], [5.302355, 1.5035, 20.681637], [16.125557, 1.5035, 26.245757], [6.730477, 0.0, 17.970843], [5.411679, 0.0, 23.534963], [12.521351, 1.5035, 17.807192], [11.202553, 1.5035, 23.371312], [9.371728, 0.0, 15.652766], [8.05293, 0.0, 21.216886], [6.734132, 0.0, 26.781006], [3.160864, 1.5035, 15.551447], [13.984066, 1.5035, 21.115567], [12.665268, 1.5035, 26.679687]]}, "structure_after_relaxing_A": {"symbols": ["O", "O", "O", "O", "O", "O", "O", "O", "O", "O", "O", "O", "O", "O", "O", "O", "O", "O", "O", "O", "O", "O", "O", "O", "O", "O", "O", "O", "O", "O", "Al", "Al", "Al", "Ga", "Ga", "Ga", "Al", "Al", "Ga", "Ga", "Ga", "Ga", "Ga", "Ga", "Ga", "Ga", "Ga", "Ga", "Ga", "Ga", "O", "O", "O", "O", "O", "O", "O", "O", "O", "O", "O", "O", "O", "O", "O", "O", "O", "O", "O", "O", "O", "O", "O", "O", "O", "O", "O", "O", "O", "O", "In", "In", "Al", "Al", "Al", "Al", "Al", "Al", "Al", "Al", "Al", "Al", "Al", "Al", "Al", "Al", "Al", "Ga", "Ga", "Ga"], "cell": [[12.142, 0.0, 0.0], [0.0, 3.007, 0.0], [5.347615, 0.0, 27.887742]], "positions": [[1.848238, 0.0, 0.566682], [12.620179, 0.0, 6.209693], [11.204269, -0.0, 11.814584], [7.844457, 1.5035, 0.672337], [6.465403, 1.5035, 6.236384], [5.12111, 1.5035, 11.845413], [5.703997, 0.0, 1.40607], [4.312288, 0.0, 7.030055], [2.965824, -0.0, 12.652479], [11.751401, 1.5035, 1.5071], [10.348553, 1.5035, 7.035747], [8.941841, 1.5035, 12.604093], [9.359633, -0.0, 2.403928], [7.964592, 0.0, 7.994439], [6.630106, -0.0, 13.681413], [3.385534, 1.5035, 2.463147], [1.9914, 1.5035, 8.074993], [12.717391, 1.5035, 13.647756], [1.383786, 0.0, 3.183746], [12.122541, 0.0, 8.778492], [7.348429, 1.5035, 3.112148], [5.953732, 1.5035, 8.697938], [5.031504, 0.0, 4.136129], [3.632844, 0.0, 9.742876], [11.132912, 1.5035, 4.164924], [9.73858, 1.5035, 9.737185], [8.865909, 0.0, 4.972262], [7.461248, -0.0, 10.566869], [2.878685, 1.5035, 4.94557], [13.638306, 1.5035, 10.549584], [7.526358, -0.0, 1.784214], [6.137569, 0.0, 7.344478], [4.823297, 0.0, 12.976382], [1.522426, 1.5035, 1.752232], [12.26113, 1.5035, 7.371447], [10.833672, 1.5035, 12.978129], [3.19724, -0.0, 3.834538], [13.949564, 0.0, 9.428453], [9.232924, 1.5035, 3.817028], [7.826002, 1.5035, 9.401484], [10.759825, -0.0, 1.168228], [9.338901, 0.0, 6.738051], [7.930707, -0.0, 12.341489], [4.683305, 1.5035, 1.115976], [3.300816, 1.5035, 6.732297], [14.070455, 1.5035, 12.337048], [12.147188, 0.0, 4.443904], [10.745559, -0.0, 10.046975], [6.043272, 1.5035, 4.449657], [4.652326, 1.5035, 10.058156], [9.735167, -0.0, 17.366568], [8.452776, 0.0, 22.946201], [3.867571, 1.5035, 17.201859], [14.657201, 1.5035, 22.777196], [13.427895, 0.0, 18.071698], [12.097777, -0.0, 23.63232], [7.636021, 1.5035, 18.229751], [6.319898, 1.5035, 23.809296], [5.498266, 0.0, 19.292061], [16.307403, 0.0, 24.829129], [11.282986, 1.5035, 19.122902], [9.979892, 1.5035, 24.699985], [10.663572, -0.0, 14.408809], [9.318249, 0.0, 19.913999], [8.020519, 0.0, 25.483823], [4.681764, 1.5035, 14.332446], [15.522221, 1.5035, 20.075526], [14.183283, 1.5035, 25.655949], [14.349533, -0.0, 15.280941], [12.993986, 0.0, 20.774552], [11.735023, -0.0, 26.379653], [8.416677, 1.5035, 15.327517], [7.159181, 1.5035, 20.957727], [5.818083, 1.5035, 26.519875], [6.311341, 0.0, 16.215084], [5.038156, 0.0, 21.802833], [15.784733, 0.0, 27.267007], [12.18812, 1.5035, 16.105767], [10.866528, 1.5035, 21.636476], [9.611866, 1.5035, 27.207219], [15.547306, 0.0, 18.547071], [14.189708, -0.0, 24.116], [9.465118, 1.5035, 18.518462], [8.158498, 1.5035, 24.087923], [12.503036, -0.0, 15.002818], [11.131578, 0.0, 20.500901], [9.863925, 0.0, 26.078277], [6.526587, 1.5035, 15.074974], [5.302355, 1.5035, 20.681637], [16.106476, 1.5035, 26.17826], [6.719562, 0.0, 17.955215], [5.411679, 0.0, 23.534963], [12.533781, 1.5035, 17.8221], [11.202553, 1.5035, 23.371312], [9.323287, -0.0, 15.636714], [8.05293, 0.0, 21.216886], [6.730801, 0.0, 26.749658], [3.234999, 1.5035, 15.503325], [13.984066, 1.5035, 21.115567], [12.708981, 1.5035, 26.810799]]}}, "run_times": ["r²SCAN relaxation of a strained layer in the DFT code, 2 runs (20 atoms): 17 to 54 s each on 16 vCPUs (AMD EPYC, Intel Xeon).", "r²SCAN bands and permittivity of a strained layer in the DFT code, 2 runs (20 atoms): 68 to 79 s each on 16 vCPUs (AMD EPYC).", "r²SCAN, HSE06, dielectric-dependent hybrid and spin–orbit levels of a strained layer in the DFT code, 2 runs (20 atoms): 54 to 69 s each on 16 vCPUs (AMD EPYC).", "r²SCAN relaxation of the superlattice (100 atoms): 69 s on 16 vCPUs (AMD EPYC)."]}